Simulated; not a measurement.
{"formula": "Cu2Hg0.5Mn0.5SnS4", "space_group": "I-42m", "property": "random alloy", "of": {"alloy": "Cu2Hg1-xMnxSnS4", "x": 0.5}, "method": {"name": "r²SCAN on a special quasirandom cell of 128 atoms, at 0 K and without the entropy of mixing; the gap is HSE06's without spin–orbit coupling, from that cell's highest filled level to its lowest empty one", "program": "The DFT code, and icet 4.0 for the arrangement", "known_error": "We have no test on such alloys, and in our tests on seven alloys with a gap and no moments, whose interaction parameters were between 0 and 0.25 eV, those lay 0.03 eV from measured or fitted values on average, usually above."}, "notes": ["In our tests two codes' mixing energies differed by up to 1.3 meV per atom, which here would be 0.04 eV in the interaction parameter.", "Without a U, r²SCAN's gap in a compound with moments on an open d shell can be several times too narrow, or missing.", "r²SCAN can choose the wrong magnetic order for an end member, or give one to a crystal that really has none.", "Spin–orbit coupling is left out, which may narrow the gap.", "The distances are means over each shared site's 4 nearest atoms."], "structure": {"cell": {"a": 5.532, "c": 10.877}, "sites": [["Cu", "4d", 0, 0.5, 0.25], [{"Hg": 0.5, "Mn": 0.5}, "2a", 0, 0, 0], ["Sn", "2b", 0, 0, 0.5], ["S", "8i", 0.2459, 0.2459, 0.362]], "relaxed_in": "r²SCAN", "starting_structure": "one between the relaxed Cu2HgSnS4 and Cu2MnSnS4, both begun in the structure of Cu2HgSnS4, which is a calculated one from the Materials Project"}, "values": {"band_gap_eV": null, "mixing_energy_meV_per_atom": 1.5, "interaction_parameter_eV_per_shared_site": 0.047, "formation_energy_eV_per_atom": -0.493, "net_spin_moment_μB_per_atom": 0.0, "mean_sizes_of_spin_moments_in_atomic_spheres_μB": {"Mn": 4.17}, "density_g_per_cm3": 5.01, "volume_Å3_per_atom": 20.81, "volume_above_vegards_law_percent": -0.1, "mean_nearest_neighbour_distances_Å": {"Hg–S": 2.56, "Mn–S": 2.42}}, "ground_state": {"method": "r²SCAN", "program": "dft", "energy_above_hull_meV_per_atom": 11}, "notes_on_the_results": {"notes": ["Its gap in HSE06 has no value. The magnetic cell is over our size limit for HSE06, of about 1370 valence electrons.", "Among measured and predicted phases the hull is of Cu3SnS4 (I-42m), Cu2MnSn3S8 (R-3m), MnS (F-43m), HgS (P3_221) and Hg, and lies 10 meV per atom below the end members in this structure, from which the mixing energy is taken.", "The cell's spins were started in the antiferromagnetic order that was found for Cu2MnSnS4. No other start was tried, so a lower state may exist, and a real alloy's spins may be disordered. The mixing energy is taken from each end member's own lowest state, which for Cu2HgSnS4 has no moments.", "The structure is the supercell's average, in Cu2HgSnS4's symmetry, and the atoms lie up to 0.09 Å from its sites. A learned potential took the relaxation's first steps, and DFT finished it.", "The formation energy is relative to fcc Cu, solid Hg, antiferromagnetic δ-Mn (lower in r²SCAN than its usual form), grey Sn and orthorhombic S₈.", "The MnS on the hull lies 45 meV per atom below its usual form, which is in space group Fm-3m (COD 9008675)."]}, "run_times": {"this_property": ["r²SCAN single point, 5 runs (8 atoms): from 10 s (200 k-points, light settings) to 21 s (600 k-points) on 4 vCPUs (AMD EPYC), summing to 73 s.", "r²SCAN relaxation (8 atoms, 245 k-points, 4 steps): 21 s on 4 vCPUs (AMD EPYC).", "r²SCAN single point with band energies, 3 runs (8 atoms, 245 k-points): from 10 s (bands at 11 k-points) to 24 s (bands at 115 k-points) on 4 vCPUs (AMD EPYC), summing to 44 s.", "r²SCAN single point with band energies (8 atoms, 245 k-points, bands at 394 k-points): 19 s on 16 vCPUs (AMD EPYC).", "r²SCAN single point with density of states (8 atoms, 147 k-points, 1,176-point k-mesh for the density of states): 19 s on 4 vCPUs (AMD EPYC).", "r²SCAN+SOC single point with density of states (8 atoms, 147 k-points, 1,176-point k-mesh for the density of states): 47 s on 16 vCPUs (AMD EPYC).", "r²SCAN+SOC single point with band energies (8 atoms, 147 k-points, bands at 10 k-points): 12 s on 16 vCPUs (AMD EPYC).", "The learned potential PET-OMat, first guess at the structure, which DFT may not use (8 atoms): 9 s on 4 vCPUs (AMD EPYC).", "r²SCAN single point, 7 runs (spin-polarised): from 9 s (8 atoms, 75 k-points, light settings) to 28 s (16 atoms, 64 k-points, light settings) on 4 vCPUs (AMD EPYC), summing to 2.0 min.", "r²SCAN single point, 2 runs (16 atoms, spin-polarised): 11 s (64 k-points, light settings) and 20 s (128 k-points) on 16 vCPUs (AMD EPYC).", "r²SCAN single point (128 atoms, 48 k-points, spin-polarised): 17 min on 32 vCPUs (Intel Xeon).", "r²SCAN relaxation (8 atoms, 245 k-points, spin-polarised, 5 steps): 15 s on 16 vCPUs (AMD EPYC).", "r²SCAN relaxation (128 atoms, 3×3×3 k-mesh, spin-polarised, 4 steps): 9.4 min on 32 vCPUs (AMD EPYC).", "r²SCAN single point with band energies, 2 runs (16 atoms, 128 k-points, spin-polarised): 15 s (bands at 5 k-points) and 51 s (bands at 141 k-points) on 16 vCPUs (AMD EPYC).", "r²SCAN single point with band energies, 2 runs (128 atoms, 48 k-points, spin-polarised): 19 min (bands at 8 k-points) and 19 min (bands at 48 k-points) on 32 vCPUs (Intel Xeon).", "The learned potential PET-OMat, relaxations of the shaken end members, with the choice of their supercell (128 atoms): 53 s on 4 vCPUs (AMD EPYC).", "icet and the learned potential PET-OMat, search for a special quasirandom structure, and its relaxation to start DFT from (128 atoms): 39 s on 4 vCPUs (AMD EPYC).", "Together these used 35 vCPU-hours.", "Of these, the runs added for a random alloy's supercell (methods run: r²SCAN, a learned potential) used 35 vCPU-hours.", "A calculation may also rest on runs that weren't added for it.", "Its runs, timed or not, include those on its pure end members."]}}